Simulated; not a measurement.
{"formula": "HfTa(PO4)3", "space_group": "R3c", "property": "band gap under pressure", "method": {"name": "r²SCAN, from cells of slightly less and more volume with the shape and atoms relaxed, at 0 K", "program": "dft", "known_error": "In our tests of r²SCAN on nine mostly stiff crystals without moments, the gap's dE/d ln V was on average 1.0 eV from the measured one and its dE/dP 7 meV per GPa, though a soft crystal's error per GPa can be many times that."}, "notes": ["The slopes leave out spin–orbit coupling, which can change them.", "The remaining notes are on the crystal's structure and ground state.", "In a wide-gap oxide of Ti, V, Nb, Ta, Mo or W, the gap in r²SCAN is typically 0 to 15% below the measured edge of absorption, by our tests."], "caution": "Some of these results are doubtful; see the notes after them.", "structure": {"cell": {"a": 8.774, "c": 22.51}, "sites": [["Hf", "6a", 0, 0, -0.0016], ["Ta", "6a", 0, 0, 0.215], ["P", "18b", 0.0564, 0.3805, 0.2745], ["O", "18b", 0.0225, 0.1966, 0.5534], ["O", "18b", 0.0445, 0.1999, 0.2649], ["O", "18b", 0.1447, 0.4601, 0.618], ["O", "18b", 0.1742, 0.4663, 0.3296]], "relaxed_in": "r²SCAN", "starting_structure": "a calculated one from the Materials Project"}, "values": {"gap_slope_with_pressure_meV_per_GPa": null, "gap_slope_with_log_volume_eV": null, "least_direct_gap_slope_with_log_volume_eV": null, "hydrostatic_bulk_modulus_GPa": 82.3}, "ground_state": {"method": "r²SCAN", "program": "dft", "energy_above_hull_meV_per_atom": 0, "band_gap_eV": 4.38, "band_gap_with_spin_orbit_eV": 4.28, "magnetic_order": "none"}, "notes_on_the_results": {"notes": ["With 2% less and more volume (steps of 0.02 in ln V), and the shape and atoms relaxed, the pressure changes by +1.27 and −2.02 GPa, which is a bulk modulus of 82.3 GPa. Each 1% of volume changes a by −0.05% and c by 1.11%.", "The r²SCAN gap changes by +34 meV when squeezed and by −57 meV when stretched. Those make no single slope. The squeezed side alone gives a dE/d ln V of −1.68 eV and the stretched side −2.86, and neither counts as a result.", "The least direct gap changes by +48 meV when squeezed and by −56 meV when stretched. Those make no single slope. The squeezed side alone gives a dE/d ln V of −2.39 eV and the stretched side −2.81, and neither counts as a result."]}, "run_times": {"this_property": ["r²SCAN relaxation in a fixed cell, 7 runs (34 atoms, 108 k-points): from 28 s (5 steps) to 62 s (6 steps) on 16 vCPUs (AMD EPYC), summing to 5.2 min.", "r²SCAN single point with band energies, 3 runs (34 atoms, 25 k-points): from 14 s (bands at 26 k-points) to 16 s (bands at 25 k-points) on 16 vCPUs (AMD EPYC), summing to 45 s.", "Together these used 95 vCPU-minutes."]}}